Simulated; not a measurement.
{"material": "amorphous Hf₇₆Sr₂₄ oxynitride with 16% N", "family": "amorphous high-κ oxides", "design": {"base": "Hf", "second": "Sr", "second_percent": 24, "third": null, "third_percent": 0, "fourth": null, "fourth_percent": 0, "nitrogen": 16}, "nominal_atomic_percent": {"Hf": 28.9, "N": 9.92, "O": 52.06, "Sr": 9.13}, "method": "One cell of this glass, which learned potentials quenched from the melt and DFT then relaxed. One cell's values scatter about the glass's. Springs kept the hot anions from pairing. So fast a quench leaves more disorder than a real glass has, and the composition may really crystallise or unmix. VASP then calculated the cells in r²SCAN+rVV10 at one k-point, without spin. A cell counts as relaxed if no force is over 0.15 eV/Å. A learned potential proposes how the ions follow a strain or a field, and directions in which it slides are pinned. That can leave one cell's modulus a fifth too high. The moduli are Voigt's averages, an upper bound. Neighbours are counted within 1.32 times the cation's usual distance to its three nearest anions, and their means are over the cations. The mean bond length averages each kind of bond's median. The formation energy is from the elements' crystals and molecules, whose runs had their own cutoff and k-meshes, with no correction. The electrons' responses are plain r²SCAN's. The spectrum is of independent electrons on a finer mesh, with the empty bands raised by HSE06's shift. Tauc's line is fitted where α is 30,000 to 200,000 per cm, and no gap is given where it ends well below the cells' lowest transitions. The index is at 633 nm, from ε∞ in a finite field, with that spectrum's dispersion.", "check_against_measurements": {"summary": "Against measurements on dense films and bulk glasses of oxides and oxynitrides, this method's mean error, and its root-mean-square error in a change, were: density 1% low and 5% (45 cases); Young's modulus 18% low and 21% (29 cases); index 1% high and 3% (34 cases); dielectric constant κ 3% low and 37% (76 cases); Tauc gap 13% low and 23% (31 cases, and 1 with no value). Over amorphous materials of all sorts, they were 1% high and 2% for 50 bond lengths, and 1% high and 13% for 53 coordination numbers. No formation energy or thermal conductivity was compared.", "properties": {"density": {"bar": "met", "least_change_taken_as_resolved": "12%"}, "Young's modulus": {"bar": "missed, with an error in a change of 21% (23% among films), against a bar of 11% and 64% for predicting no change", "least_change_taken_as_resolved": "26%"}, "refractive index": {"bar": "missed, with an error in a change of 4.1% among films, against a bar of 3.5% and 19% for predicting no change", "least_change_taken_as_resolved": "7%"}, "dielectric constant κ": {"bar": "missed, with an error in a change of 37% (45% among films), against a bar of 15% and 90% for predicting no change", "least_change_taken_as_resolved": "57%"}, "Tauc gap": {"bar": "missed, with an error in a change of 23%, against a bar of 9% and 39% for predicting no change", "least_change_taken_as_resolved": "26%"}, "mean bond length": {"bar": "missed, with an error in a change of 2.7% among films, against a bar of 2% and 22% for predicting no change", "least_change_taken_as_resolved": "4%"}, "mean coordination number": {"bar": "missed, with an error in a change of 13% (15% among films), against a bar of 10% and 69% for predicting no change", "least_change_taken_as_resolved": "17%"}}}, "atoms_in_the_cell": {"Hf": 29, "N": 10, "O": 52, "Sr": 9}, "density_g_per_cm3": 8.434, "youngs_modulus_gpa": 117.599, "mean_coordination": 6.289, "mean_bond_length_angstrom": 2.262, "formation_energy_ev_per_atom": -3.314, "static_dielectric_constant": 19.674, "refractive_index": 2.131, "tauc_gap_ev": 4.127, "bulk_modulus_gpa": 105.627, "shear_modulus_gpa": 44.734, "electronic_dielectric_constant": 4.364, "hse06_gap_between_levels_at_gamma_ev": 4.306, "failures": [], "structure_from_the_learned_potential": {"cubic_cell_side_angstrom": 11.102, "positions_angstrom": {"Hf": [[3.028, 7.407, 4.274], [1.443, 7.426, 1.276], [7.046, 2.136, 3.05], [4.324, 1.541, 5.449], [10.411, 5.032, 8.011], [10.622, 10.483, 7.724], [3.062, 10.287, 6.796], [6.666, 7.81, 10.996], [8.067, 5.412, 3.833], [4.487, 4.551, 9.732], [6.531, 8.121, 4.847], [9.883, 7.611, 10.319], [7.805, 4.88, 0.776], [8.904, 10.754, 5.141], [1.101, 10.449, 4.014], [1.353, 4.423, 10.844], [9.287, 8.441, 2.423], [3.76, 1.389, 9.473], [4.578, 7.085, 7.744], [9.997, 2.294, 10.372], [0.01, 5.164, 3.236], [1.546, 7.788, 8.891], [4.803, 5.967, 1.569], [10.482, 2.165, 2.296], [4.164, 9.62, 10.517], [1.138, 2.389, 8.245], [6.789, 2.087, 10.969], [5.201, 4.526, 5.129], [8.231, 10.481, 0.212]], "N": [[10.889, 1.014, 8.963], [5.367, 2.6, 9.64], [2.625, 3.212, 9.48], [11.063, 3.824, 9.41], [0.645, 6.614, 10.521], [8.245, 3.407, 10.493], [3.541, 0.314, 0.1], [6.016, 5.664, 10.862], [0.412, 2.822, 0.689], [9.194, 4.272, 2.402]], "O": [[6.767, 5.98, 2.342], [10.036, 9.258, 0.667], [4.157, 10.506, 8.72], [0.446, 3.273, 3.673], [7.539, 9.063, 1.602], [11.024, 0.002, 5.733], [4.945, 8.019, 0.917], [0.801, 0.796, 2.699], [9.658, 0.874, 0.794], [2.783, 1.263, 7.491], [7.194, 9.978, 4.451], [8.167, 8.878, 9.918], [9.84, 5.453, 4.864], [4.051, 6.323, 5.699], [2.021, 8.901, 5.174], [3.41, 3.357, 5.064], [7.076, 0.748, 1.466], [8.51, 0.898, 6.608], [8.528, 6.817, 0.56], [8.872, 1.369, 3.677], [6.138, 8.14, 6.768], [7.891, 0.75, 9.808], [10.786, 7.118, 2.4], [3.518, 4.732, 0.47], [6.124, 10.031, 10.846], [5.251, 5.123, 7.849], [8.789, 4.25, 7.211], [4.838, 8.363, 3.927], [7.064, 3.701, 4.348], [8.359, 7.508, 3.99], [3.138, 6.168, 8.968], [10.788, 8.822, 9.008], [9.186, 9.361, 6.64], [2.305, 8.667, 10.706], [5.277, 1.424, 3.656], [0.627, 6.541, 7.479], [1.393, 9.95, 7.863], [1.289, 5.261, 1.67], [3.097, 8.307, 7.496], [1.564, 9.183, 2.426], [0.446, 3.572, 6.825], [4.948, 10.957, 6.339], [6.491, 3.312, 1.514], [4.551, 4.845, 3.261], [10.169, 9.651, 3.757], [3.102, 6.959, 2.295], [5.588, 2.834, 6.256], [9.241, 6.345, 8.953], [5.506, 7.987, 9.282], [1.436, 6.137, 4.469], [6.675, 6.025, 5.276], [2.699, 0.28, 4.937]], "Sr": [[7.277, 2.548, 7.85], [2.294, 4.949, 6.545], [1.009, 10.85, 0.447], [10.74, 7.667, 5.515], [2.797, 3.153, 2.653], [7.423, 6.151, 7.636], [5.387, 10.236, 2.389], [6.705, 10.105, 8.11], [9.763, 2.858, 5.484]]}}, "structure_relaxed_by_dft": {"cubic_cell_side_angstrom": 11.095, "positions_angstrom": {"Hf": [[3.062, 7.368, 4.259], [1.457, 7.419, 1.252], [7.012, 2.135, 3.047], [4.295, 1.531, 5.483], [10.391, 5.019, 8.081], [10.54, 10.472, 7.696], [3.032, 10.257, 6.784], [6.662, 7.821, 10.998], [8.043, 5.418, 3.818], [4.502, 4.546, 9.696], [6.548, 8.16, 4.848], [9.878, 7.608, 10.336], [7.825, 4.898, 0.737], [8.916, 10.754, 5.103], [1.106, 10.422, 3.998], [1.376, 4.405, 10.835], [9.262, 8.41, 2.387], [3.755, 1.378, 9.481], [4.571, 7.06, 7.744], [9.984, 2.247, 10.369], [11.091, 5.169, 3.191], [1.509, 7.831, 8.842], [4.806, 5.968, 1.569], [10.484, 2.166, 2.307], [4.168, 9.589, 10.51], [1.141, 2.358, 8.24], [6.774, 2.092, 10.967], [5.214, 4.529, 5.167], [8.225, 10.481, 0.217]], "N": [[10.922, 0.965, 8.986], [5.369, 2.587, 9.603], [2.643, 3.187, 9.475], [11.072, 3.761, 9.428], [0.642, 6.607, 10.498], [8.243, 3.395, 10.477], [3.571, 0.307, 0.122], [6.039, 5.691, 10.847], [0.426, 2.798, 0.696], [9.197, 4.272, 2.398]], "O": [[6.761, 5.972, 2.329], [10.027, 9.272, 0.653], [4.107, 10.497, 8.716], [0.451, 3.285, 3.68], [7.514, 9.085, 1.604], [11.037, 11.015, 5.719], [4.932, 8.04, 0.911], [0.818, 0.806, 2.723], [9.654, 0.868, 0.842], [2.781, 1.256, 7.465], [7.18, 10.025, 4.429], [8.15, 8.85, 9.904], [9.836, 5.482, 4.831], [4.033, 6.304, 5.734], [2.059, 8.873, 5.15], [3.416, 3.367, 5.093], [7.071, 0.757, 1.469], [8.665, 0.853, 6.688], [8.552, 6.87, 0.667], [8.842, 1.381, 3.718], [6.096, 8.159, 6.757], [7.936, 0.771, 9.82], [10.805, 7.128, 2.386], [3.551, 4.733, 0.46], [6.137, 10.042, 10.818], [5.377, 5.147, 7.868], [8.779, 4.304, 7.201], [4.861, 8.324, 3.901], [7.055, 3.704, 4.342], [8.346, 7.522, 3.973], [3.138, 6.099, 8.909], [10.711, 8.781, 8.956], [9.119, 9.298, 6.589], [2.292, 8.663, 10.669], [5.248, 1.451, 3.662], [0.565, 6.537, 7.479], [1.341, 9.894, 7.834], [1.304, 5.261, 1.647], [3.087, 8.295, 7.502], [1.555, 9.185, 2.393], [0.403, 3.558, 6.856], [4.933, 10.925, 6.339], [6.509, 3.328, 1.504], [4.541, 4.895, 3.302], [10.154, 9.646, 3.733], [3.111, 6.962, 2.277], [5.606, 2.812, 6.258], [9.171, 6.206, 9.144], [5.471, 8.01, 9.288], [1.446, 6.133, 4.427], [6.667, 6.051, 5.27], [2.692, 0.27, 4.925]], "Sr": [[7.304, 2.569, 7.846], [2.2, 4.954, 6.454], [1.02, 10.861, 0.465], [10.742, 7.668, 5.471], [2.8, 3.141, 2.683], [7.5, 6.29, 7.61], [5.361, 10.247, 2.39], [6.663, 10.102, 8.117], [9.739, 2.918, 5.472]]}}, "run_times": ["melt and quench on the learned potential PET-MAD-S 1.6 (with VASP's single points, to correct its pressure), 6 runs (100 to 102 atoms): 6,503 to 7,835 s each on 4 vCPUs (AMD EPYC).", "r²SCAN+rVV10 relaxation in VASP, 6 runs (100 to 102 atoms): 421 to 4,769 s each on 16 vCPUs (AMD EPYC).", "r²SCAN response to a field in VASP, 4 runs (100 atoms): 1,200 to 2,037 s each on 16 vCPUs (AMD EPYC, Intel Xeon).", "r²SCAN+rVV10 force constants in VASP, 4 runs (100 atoms): 625 to 985 s each on 16 vCPUs (AMD EPYC, Intel Xeon).", "r²SCAN+rVV10 elastic constants in VASP, 6 runs (100 to 102 atoms): 1,137 to 3,407 s each on 16 vCPUs (AMD EPYC, Intel Xeon).", "HSE06 levels in VASP, 4 runs (100 atoms): 271 to 438 s each on 16 vCPUs (AMD EPYC).", "r²SCAN optical spectrum in VASP, 4 runs (100 atoms): 853 to 1,077 s each on 16 vCPUs (AMD EPYC)."]}